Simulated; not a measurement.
{"formula": "WTe2", "space_group": "P6_3/mmc", "property": "point defect", "of": {"defect": "O on Te's site"}, "method": {"name": "r²SCAN+rVV10 supercell at one k-point, searched from several starting structures in PBEsol, corrected for its size, and set against HSE06's band edges", "program": "VASP 6.6.1, with our DFT code for the band edges and the permittivity, and pydefect 0.10.1 for the correction", "known_error": "This sort of defect wasn't checked systematically, but donors' levels deeper than 0.1 eV were 0.4 eV from measured ones on average, and anion vacancies' 0.6 eV; formation energies were 0.5 eV off for Schottky and Frenkel pairs, nearly all in halides, and a like calculation of neutral oxygen vacancies was 0.8 eV off."}, "notes": ["Charges from +2 to −2 were calculated, in a supercell of 54 atoms whose images lie 10.6 Å apart. There, at one mean-value k-point, away from Γ, VASP relaxed 15 defect structures with PBEsol, and then, with r²SCAN+rVV10, the best at each charge that the defect held. A relaxation stops, often at its first step in the second functional, once it is predicted to gain under 4 meV more in the first or 8 meV in the second, and that gain is counted. One that runs out of steps may have up to 50 meV left. The size correction (after Kumagai and Oba) uses a static permittivity of 8.3 to 18.5 by axis.", "O₂ is taken as no richer than at 1000 K and 1 bar, and all else is at 0 K.", "An electron that might trap itself beside it wasn't sought. Only the nearest neighbours are listed, so longer bonds may be left out.", "The remaining notes are on the crystal's structure and ground state.", "A real form can lie above another if it is made at high pressure or temperature. DFT can also misrank two forms, as r²SCAN puts rutile above anatase, and hcp Co above bcc.", "Without spin–orbit coupling, a narrow gap in r²SCAN+rVV10 of a compound of Sb, Te, Hg or Tl can be too wide as well as too narrow.", "With spin–orbit coupling a gap in r²SCAN+rVV10 is usually too narrow, so it needn't be nearer the real one than the gap without."], "caution": "The crystal's structure or ground state is in some doubt; see the notes after the results.", "structure": {"cell": {"a": 3.539, "c": 14.212}, "sites": [["W", "2c", "1/3", "2/3", 0.25], ["Te", "4f", "1/3", "2/3", 0.6234]], "relaxed_in": "r²SCAN+rVV10", "starting_structure": "a calculated one from the Materials Project"}, "values": {"host_band_gap_eV": 1.24, "stable_charges": [0], "transition_levels": [], "formation_energy_with_fermi_level_at_valence_band_top_eV": {"0": 1.25}, "formation_energy_with_fermi_level_in_mid_gap_eV": 1.25, "growth_for_these_energies": {"favours_the_defect": "most", "chemical_potentials_from_elements_at_0_K_eV": {"O": -3.1, "Te": 0.0}, "in_equilibrium_with": ["solid WO₂ from the Materials Project"]}}, "ground_state": {"method": "r²SCAN+rVV10", "program": "our DFT code", "energy_above_hull_meV_per_atom": 30, "magnetic_order": "none"}, "notes_on_the_results": {"notes": ["Aligned by the mean electrostatic potential, HSE06's valence-band top lies 0.16 eV below r²SCAN+rVV10's, and its conduction-band bottom 0.11 eV above r²SCAN+rVV10's, whose gap is 0.97 eV with the supercell's settings. These values leave out spin–orbit coupling, which narrows the ground state's gap by 0.19 eV. Unless it is said below, a deep level stays put while those edges move, so its depth changes by that edge's shift.", "The defect is neutral at every Fermi level, with no level in the gap.", "At a charge of 0, it has 3 W at 2.07 Å, where Te had 3 W at 2.72 Å, and lies 0.8 Å off the site.", "The remaining notes are on the crystal's structure and ground state.", "The crystal lies 30 meV per atom above another structure of this formula, one from the Materials Project in space group Pmn2_1."]}, "run_times": {"this_property": ["Our DFT code, r²SCAN single point, 2 runs (6 atoms): 4 s (98 k-points) and 4 s (363 k-points) on 4 vCPUs (AMD EPYC 9R45).", "Our DFT code, r²SCAN single point with band energies, 4 runs (6 atoms): from 4 s (98 k-points, bands at 24 k-points) to 9 s (128 k-points, bands at 4 k-points) on 4 vCPUs, summing to 25 s.", "Our DFT code, HSE06 single point with band energies (6 atoms, 128 k-points, bands at 2 k-points): 77 s on 16 vCPUs (Intel Xeon).", "Our DFT code, r²SCAN DFPT Γ-point phonons, permittivity and Born charges with their ground state (6 atoms, 243 k-points, further k-points of its own for the field's response): 71 s on 4 vCPUs (AMD EPYC 9R45).", "pydefect, finite-size charge corrections, 12 runs: 2 to 3 s each on 4 vCPUs (Intel Xeon), summing to 34 s.", "Its runs, timed or not, include those on the perfect crystal, and any on an element, but not those behind its hull of competing phases."]}}